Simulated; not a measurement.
{"formula": "Co2Sn3Te3", "space_group": "R-3", "property": "elastic stiffness", "method": {"name": "r²SCAN, from the stresses under strains of about 1% with the atoms relaxed, at 0 K", "program": "dft", "known_error": "In our tests of r²SCAN on semiconductors and insulators without moments, the bulk modulus was typically 6% from the measured one (167 crystals), and the shear modulus 4%, mostly too high (57)."}, "notes": ["The constants are the independent ones, in Voigt's notation, with x along a and y in the plane of a and b.", "The first three moduli are a polycrystal's, as Hill's means of Reuss's and Voigt's bounds, and they give the sound speeds and the Debye temperature. The hydrostatic bulk modulus is a single crystal's, in the limit of zero pressure. The minimum conductivity is Cahill's estimate of what vibrations alone would carry in the same solid fully disordered, at high temperature, and isn't the crystal's.", "An elastically stable crystal can still have unstable vibrations.", "The values leave out spin–orbit coupling."], "caution": "The crystal's structure or ground state is in some doubt; see the notes after the results.", "structure": {"cell": {"a": 12.929, "c": 15.806}, "sites": [["Co", "6c", 0, 0, 0.2478], ["Co", "18f", 0.0007, 0.4986, 0.7538], ["Sn", "18f", 0.0047, 0.1635, 0.661], ["Sn", "18f", 0.0508, 0.2687, 0.9483], ["Te", "18f", 0.0115, 0.8376, 0.8341], ["Te", "18f", 0.0558, 0.4505, 0.1049]], "relaxed_in": "r²SCAN", "starting_structure": "a calculated one from the Materials Project"}, "values": {"bulk_modulus_GPa": 79.7, "shear_modulus_GPa": 56.1, "young_modulus_GPa": 136, "poisson_ratio": 0.22, "elastically_stable": true, "elastic_constants_GPa": {"C11": 150, "C12": 38.1, "C13": 48.9, "C33": 145, "C44": 63.4, "C14": 11.6, "C15": -0.6}, "density_g_per_cm3": 7.46, "hydrostatic_bulk_modulus_GPa": 79.7, "bulk_modulus_bounds_GPa": [79.7, 79.7], "shear_modulus_bounds_GPa": [54.9, 57.2], "universal_anisotropy_index": 0.21, "bulk_over_shear_modulus": 1.42, "young_moduli_along_x_y_z_GPa": [127, 127, 120], "linear_compressibilities_along_x_y_z_per_TPa": [4.27, 4.27, 4.01], "longitudinal_sound_speed_km_per_s": 4.55, "transverse_sound_speed_km_per_s": 2.74, "mean_sound_speed_km_per_s": 3.03, "debye_temperature_K": 314, "minimum_lattice_thermal_conductivity_W_per_m_K": 0.67}, "measured": ["Measured on CoSn1.5Te1.5 (alloy, trigonal, R-3): density 7.5 g/cm³ (calculated from X-ray cell)."], "ground_state": {"method": "r²SCAN", "program": "dft", "energy_above_hull_meV_per_atom": 0, "magnetic_order": "none"}, "notes_on_the_results": {"notes": ["The remaining notes are on the crystal's structure and ground state.", "Without spin–orbit coupling, a narrow gap in r²SCAN of a compound of Sb, Te, Hg or Tl can be too wide as well as too narrow."]}, "run_times": {"this_property": ["r²SCAN relaxation in a fixed cell for the elastic constants, 3 runs (32 atoms, 81 k-points): from 37 s (3 steps) to 2.1 min (4 steps) on 16 vCPUs (AMD EPYC), summing to 4.7 min.", "r²SCAN relaxation in a fixed cell for the elastic constants, 2 runs (32 atoms, 81 k-points, 4 steps): 7 s each on one H100 GPU.", "Together these used 75 vCPU-minutes and 14 s of an H100."]}}